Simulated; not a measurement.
{"formula": "Cs2NaRhBr6", "space_group": "P-3m1", "property": "band gap", "method": {"name": "HSE06, without phonons or spin–orbit coupling, but for the values that name the coupling", "program": "dft", "known_error": "In our tests on 13 compounds of Ru, Rh or Os without moments, to which it gave under 2.3 eV, HSE06's gap was always wider than the measured one, by 0.35 eV on average."}, "notes": ["If this gap lies between the filled and the empty d levels of Rh, excitations within that shell can absorb light far below it."], "values": {"band_gap_eV": 2.95, "gap_type": "indirect", "valence_top_at": "M", "conduction_bottom_at": "L", "least_direct_gap_eV": 2.99, "least_direct_gap_at": "M", "band_gap_with_spin_orbit_eV": 2.9}, "structure": {"cell": {"a": 7.46, "c": 6.652}, "sites": [["Cs", "2d", "1/3", "2/3", 0.2593], ["Na", "1a", 0, 0, 0], ["Rh", "1b", 0, 0, 0.5], ["Br", "6i", 0.1613, 0.8387, 0.7124]], "relaxed_in": "r²SCAN+rVV10", "starting_structure": "a calculated one, made by putting other elements into a structure from the Materials Project or the Crystallography Open Database and relaxing it with the learned potential PET-OMat"}, "ground_state": {"method": "r²SCAN+rVV10", "program": "dft", "energy_above_hull_meV_per_atom": 5, "band_gap_eV": 1.74, "magnetic_order": "none"}, "notes_on_the_results": {"notes": ["The gap with spin–orbit coupling is HSE06's, less the 0.05 eV that the coupling takes from the gap in r²SCAN on this structure."]}, "run_times": {"this_property": ["HSE06 single point with band energies (10 atoms, 36 k-points, bands at 3 k-points): 18 s on 16 vCPUs (Intel Xeon).", "r²SCAN single point, 2 runs (10 atoms): 10 s (36 k-points) and 16 s (150 k-points) on 4 vCPUs (Intel Xeon).", "r²SCAN single point with band energies, 2 runs (10 atoms, 36 k-points): 18 s (bands at 21 k-points) and 20 s (bands at 41 k-points) on 4 vCPUs (Intel Xeon).", "r²SCAN+SOC single point with band energies (10 atoms, 36 k-points, with a search for the band edges over many further k-points): 7 s on 16 vCPUs (Intel Xeon).", "Together these used 11 vCPU-minutes.", "Of these, the runs added for a study of the band edges with spin–orbit coupling (methods run: r²SCAN, r²SCAN+SOC) used 6.1 vCPU-minutes.", "A calculation may also rest on runs that weren't added for it."]}}